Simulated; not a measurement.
{"formula": "MgO2", "space_group": "Pa-3", "property": "point defect", "of": {"defect": "Cl on O's site"}, "method": {"name": "HSE06 supercell at one k-point, with the atoms held where r²SCAN left them after a search in PBEsol, and corrected for its size", "program": "VASP 6.6.1, with our DFT code for the band gap and the permittivities, and pydefect 0.10.1 for the correction", "known_error": "Twenty donors' levels were 0.13 eV from measured ones on average, but the eight deeper than 0.1 eV were 0.3 off and the worst 1.2."}, "notes": ["Charges from +1 to −1 were calculated, in a supercell of 96 atoms whose images lie 9.7 Å apart. There, at one mean-value k-point, away from Γ, VASP relaxed eight defect structures with PBEsol, and then, with r²SCAN, the best at each charge that the defect held. A relaxation stops, often at its first step in the second functional, once it is predicted to gain under 4 meV more in the first or 8 meV in the second, and that gain is counted. One that runs out of steps may have up to 50 meV left. The size correction (after Kumagai and Oba) uses a static permittivity of 6.3.", "Only the nearest neighbours are listed, so longer bonds may be left out.", "The remaining notes are on the crystal's structure and ground state.", "The gap in r²SCAN is typically 20 to 30% too narrow, by our tests."], "caution": "Some of these results are doubtful; see the notes after them.", "values": {"host_band_gap_eV": 6.36, "stable_charges": [1, 0, -1], "transition_levels": [{"charges": "+1/0", "above_valence_band_eV": 2.21, "below_conduction_band_eV": 4.14}, {"charges": "0/-1", "above_valence_band_eV": 3.35, "below_conduction_band_eV": 3.01}]}, "structure": {"cell": {"a": 4.834}, "sites": [["Mg", "4a", 0, 0, 0], ["O", "8c", 0.4112, 0.4112, 0.4112]], "relaxed_in": "r²SCAN", "starting_structure": "a calculated one from the Materials Project"}, "ground_state": {"method": "r²SCAN", "program": "our DFT code", "energy_above_hull_meV_per_atom": 121, "magnetic_order": "none"}, "notes_on_the_results": {"notes": ["VASP then ran HSE06 on three of the defect's structures and on the perfect cell, with the atoms held. Those are the states that were stable in r²SCAN or might become so, and the hybrid hasn't tested any other charge. The valence-band top is the perfect cell's highest level, moved by r²SCAN's step from its k-point to the true top, and the gap of 6.4 eV is HSE06's by our DFT code.", "As the Fermi level rises through the gap, the defect's charge goes from +1 to 0, then −1. (+1/0) lies 2.21 eV above the valence-band top and 4.14 eV below the conduction-band bottom. (0/−1) lies 3.35 eV above the valence-band top and 3.01 eV below the conduction-band bottom.", "Counting from the valence-band top, the study from r²SCAN's energies, in the same gap, has (+1/0) at 2.03 eV; (0/−1) at 3.39 eV.", "At a charge of +1, it has 1 O at 1.65 Å, where O had 1 O at 1.49 Å. At a charge of 0, with one unpaired electron and 69% of the atoms' spin on one O, it has 1 O at 2.19 Å and 3 Mg at 2.26 to 2.29 Å, where O had 1 O at 1.49 Å and 3 Mg at 2.08 Å. At a charge of −1, it has 3 Mg at 2.24 Å and 1 O at 2.56 Å, where O had 1 O at 1.49 Å and 3 Mg at 2.08 Å, and one O atom has moved 0.9 Å away from the defect's site.", "At a charge of +1, HSE06 leaves a force of 1.0 eV/Å, net of any in the perfect cell, on an atom, so that state might gain up to some tenths of an eV by relaxing.", "In the study in r²SCAN, the last electron at a charge of −1 is bound hardly more deeply, if at all, than one that traps itself in the perfect crystal, which gains 3.11 eV with its self-interaction avoided. So it may belong or pass to the host, and that charge may not be stable. HSE06 often makes so wide a gap too narrow, by a few tenths of an eV or, in the widest, by over 2 eV, so levels may lie further from one edge or both than is given, and one just inside the true gap may be missed."]}, "run_times": {"this_property": ["Our DFT code, r²SCAN single point (12 atoms, 5×5×5 k-mesh): 5 s on 4 vCPUs (AMD EPYC).", "Our DFT code, HSE06 single point with band energies (12 atoms, 54 k-points, bands at 2 k-points): 20 s on 16 vCPUs (AMD EPYC).", "Our DFT code, r²SCAN single point with band energies (12 atoms, 250 k-points, bands at 4 k-points): 7 s on 4 vCPUs (AMD EPYC).", "Our DFT code, r²SCAN DFPT Γ-point phonons, permittivity and Born charges with their ground state (12 atoms, 5×5×5 k-mesh, further k-points of its own for the field's response): 13 s on 16 vCPUs (AMD EPYC).", "pydefect, finite-size charge corrections, 9 runs: 1 to 2 s each on 4 vCPUs (AMD EPYC), summing to 17 s.", "Its runs, timed or not, include those on the perfect crystal, and the semilocal search for the defect's structures."]}}